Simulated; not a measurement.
{"formula": "ZrIrPdCu", "space_group": "Pmmm", "property": "plasma frequency and Fermi velocity", "method": {"name": "r²SCAN", "program": "The DFT code and BoltzTraP2 26.3.1", "known_error": "In our tests on 28 metals, its plasma frequencies missed the measured ones by 13% in the median and were mostly too high, most of all in the magnets Fe and FeSn, at 1.7 and 2.6 times the measured."}, "notes": ["BoltzTraP2 interpolated the bands from 540 irreducible k-points. The sums over the Fermi surface are at 300 K, without spin–orbit coupling. The plasma frequency is Drude's, unscreened. All electrons are taken to have one mean free path λ, which isn't calculated. Correlations that make electrons heavier are left out."], "values": {"plasma_frequency_eV": 2.83, "rms_fermi_velocity_1e5_m_per_s": 4.8, "resistivity_times_mean_free_path_1e-16_ohm_m2": 36.0, "lowest_plasma_frequency_eV": 2.78, "highest_plasma_frequency_eV": 2.85, "resistivity_times_mean_free_path_along_best_axis_1e-16_ohm_m2": 31.1, "resistivity_times_mean_free_path_along_worst_axis_1e-16_ohm_m2": 43.3}, "structure": {"cell": {"a": 3.701, "b": 3.949, "c": 4.164}, "sites": [["Zr", "1a", 0, 0, 0], ["Ir", "1f", 0.5, 0.5, 0], ["Pd", "1d", 0.5, 0, 0.5], ["Cu", "1g", 0, 0.5, 0.5]], "relaxed_in": "r²SCAN", "starting_structure": "a calculated one from the Alexandria database"}, "ground_state": {"method": "r²SCAN", "program": "dft", "energy_above_hull_meV_per_atom": 43, "magnetic_order": "none"}, "notes_on_the_results": {"notes": ["The plasma frequency is 2.85 eV along b, 2.84 along a and 2.78 along c, with a root mean square of 2.83. On their own k-mesh, these sums have 0.20 states per eV and atom at the Fermi level.", "The resistivity times λ is 31.1 × 10⁻¹⁶ Ω m² along a, 35.6 along b and 43.3 along c, with a harmonic mean of 36.0."]}, "run_times": {"this_property": ["r²SCAN single point with band energies, 3 runs (4 atoms, 720 k-points): from 11 s (bands at 205 k-points) to 14 s (bands at 320 k-points) on 4 vCPUs (AMD EPYC), summing to 37 s.", "BoltzTraP2, band interpolation and Boltzmann transport, 2 runs (4 atoms, 5 bands): 9 s (205 irreducible k-points) and 12 s (540 irreducible k-points) on 4 vCPUs (Intel Xeon).", "Together these used 3.9 vCPU-minutes."]}}